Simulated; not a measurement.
{"formula": "LaRhPd", "space_group": "Imma", "property": "surface energy and work function", "of": {"face": "(0 1 1)", "terminations": ["Rh, with La at 0.55 Å beneath it as cut", "La, with RhPd2 at 1.69 Å beneath it as cut"]}, "method": {"name": "r²SCAN on a slab", "program": "dft", "known_error": "In our r²SCAN tests, work functions were 0.2 eV too low on average and up to 0.7 (37 faces of 16 crystals), and five elements' mean surface energies within 21% of measurement; compounds' are untested."}, "notes": ["The surface stress is rough: in our test on one face of a metal, it went from 0.8 to 1.9 N/m with the mesh and the thickness.", "The cut breaks 19.5 La–Rh (3.19 to 3.20 Å), 15.6 La–Pd (3.21 Å), 11.7 La–La (3.31 to 3.38 Å), 7.8 Rh–Pd (2.73 Å) and 3.9 Rh–Rh (2.75 Å) bonds per nm², for the two new faces together.", "The slab's two sides differ, so its energy and stress are their means, and any pair of numbers is in the order of the terminations.", "The slab is bare and stoichiometric. A learned potential (PET-OMat) chose its cut and starting positions, from which r²SCAN relaxed it, with its middle held. A reconstruction may have been missed, and no other thickness was tried."], "caution": "Some of these results are doubtful; see the notes after them.", "structure": {"cell": {"a": 5.411, "b": 5.498, "c": 7.743}, "sites": [["La", "4e", 0, 0.25, 0.6274], ["Rh", "4a", 0, 0, 0], ["Pd", "4c", 0.25, 0.25, 0.25]], "relaxed_in": "r²SCAN", "starting_structure": "a calculated one from the Alexandria database", "slab": {"atoms": 18, "thickness_A": 13.4, "surface_cell": {"a": 5.41, "b": 5.46, "gamma": 60.3}}}, "values": {"mean_surface_energy_J_per_m2": 1.34, "work_function_eV": [2.91, 2.16], "mean_tensile_surface_stress_averaged_over_directions_N_per_m": 1.9, "outer_atoms_move_out_from_slab_middle_A": [{"Rh": -0.14}, {"La": -0.12}]}, "ground_state": {"method": "r²SCAN", "program": "dft", "energy_above_hull_meV_per_atom": 36, "magnetic_order": "none"}, "notes_on_the_results": {"notes": ["Relaxing forms new La–Rh bonds of 2.32 Å in place of severed ones.", "Another cut of this face, which the learned potential puts about as low or lower, wasn't calculated to the end or failed a check."]}, "run_times": {"this_property": ["The learned potential PET-OMat, first guess at the structure, which DFT may not use (6 atoms): 5 s on 4 vCPUs (AMD EPYC).", "The learned potential PET-OMat, screening and relaxations of candidate slabs, 4 runs (at most 112 atoms): from 72 s (1 face) to 4.4 min (12 faces) on 16 vCPUs, summing to 8.6 min.", "r²SCAN relaxation in a fixed cell, 7 runs (cell with vacuum): from 36 s (18 atoms, 49 k-points, 6 steps) to 3.0 min (48 atoms, 28 k-points, 12 steps) on 16 vCPUs, summing to 9.6 min.", "r²SCAN single point, 11 runs: from 35 s (24 atoms, 100 k-points, cell with vacuum) to 3.2 min (12 atoms, 900 k-points) on 16 vCPUs, summing to 13 min.", "r²SCAN single point, 3 runs (6 atoms): from 26 s (1,500 k-points) to 53 s (1,700 k-points) on 4 vCPUs (AMD EPYC), summing to 2.1 min.", "Together these used 8.5 vCPU-hours.", "These runs were for 7 cuts of its faces together."]}}